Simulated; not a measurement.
{"title": "SiH₂Cl₂(g) → SiH₂Cl* + Cl*, at an adatom and the nearest rest atom (bare Ga and bare Ga) on GaN(0001)-2×2 with Ga adatoms", "sort": "dissociative adsorption", "process": "epitaxy on GaN from the vapour, or its doping, pretreatment or contamination", "equation": "SiH₂Cl₂(g) → SiH₂Cl* + Cl*", "surface": "GaN(0001)-2×2 with Ga adatoms: the face that ends in Ga, with one adatom over a second-layer atom (the T4 site) and one rest atom in each 2×2 unit. It is clean. The site is an adatom and the nearest rest atom (Ga and Ga), which are bare. In the equation, * marks a group on the surface.", "molecules": ["dichlorosilane"], "series": [{"series": "dissociative adsorption, as the reaction changes (crystal: GaN; face: (0001)-2×2 with metal adatoms; cover of the other sites: none; at an adatom and the nearest rest atom (bare Ga and bare Ga))", "what_changes": "the reaction", "here": "SiH₂Cl₂(g) → SiH₂Cl* + Cl*"}, {"series": "dissociative adsorption, as the crystal changes (reaction: SiH₂Cl₂(g) → SiH₂Cl* + Cl*; face: (0001)-2×2 with metal adatoms; cover of the other sites: none; site: an adatom and the nearest rest atom)", "what_changes": "the crystal", "here": "GaN, at an adatom and the nearest rest atom (bare Ga and bare Ga)"}, {"series": "dissociative adsorption, as the face changes (reaction: SiH₂Cl₂(g) → SiH₂Cl* + Cl*; crystal: GaN; cover of the other sites: none)", "what_changes": "the face", "here": "(0001)-2×2 with metal adatoms, at an adatom and the nearest rest atom (bare Ga and bare Ga)"}], "method": {"slab": "The slab has 8 atomic layers, and was built at the bulk's r²SCAN+rVV10 lattice constants. Its lowest two layers are held, as is the underside's ending of H on three dangling bonds in four and BF₃ on the fourth. The top's reconstruction and cover were chosen, and weren't tested against others. For this record DFT relaxed all but the 45 held atoms of the slab's 120 (Ga₅₁B₃N₄₈H₉F₉), in a periodic cell of 11.01 by 11.01 Å at 120° (1.05 nm²) that is 30 Å high.", "dft": "Plane-wave PAW DFT in our DFT code, with a cutoff of 570 eV (around which the plane waves fade out), a 2×2 mesh of k-points shifted from Γ by 0.5 and 0.5 of a step, Gaussian smearing of 0.02 eV and a dipole correction. Each gas is one molecule in a box, at the same cutoff. Structures were converged on r²SCAN+rVV10's own forces, to 0.03 eV/Å unless a doubt says otherwise, by our optimiser, in which a learned potential only chooses the next point. Each energy is then a single point with a search for lower electronic states, magnetic ones included. The values in HSE06-D3(BJ), rev-vdW-DF2 and RPBE are such single points on r²SCAN+rVV10's structures, and not those methods' own minima or saddles. RPBE has no dispersion term, so can put a state that dispersion binds, as it does a large adsorbed molecule, far too high.", "search": "Paths were searched with the potential PET-MAD (PET-MAD-S 1.6, learned from r²SCAN without spin), with D3(BJ) added. From 2 choices of reacting atoms it relaxed 112 poses with the bonds half made, tried to climb from 18 of them to saddles, and drove the bonds from 26 other starts, and found 12 paths, repeats included. The choices were of these sorts: SiH₂Cl goes to the Ga adatom and Cl to the Ga rest atom; SiH₂Cl goes to the Ga rest atom and Cl to the Ga adatom. One of the lowest paths was then tried in DFT. Each saddle has a negative curvature in DFT, and was followed down on both sides. A lower path, or another reaction altogether, may exist. Any barrier between the gas and the path's start wasn't searched for in DFT.", "zero_point_terms": "They are harmonic, from the vibrations of 13 atoms at and around the reacting bonds, with all the others held. Each is for r²SCAN+rVV10's own states, and needn't suit a method whose value is between others.", "warnings": "The optimiser's points go through the program's interface for dynamics, which can warn of a trajectory's energy whenever the search jumps to an unrelated structure. A real change of electronic state at a given structure shows against its single point, and is then listed as a doubt."}, "known_errors": ["This sort of step missed our check against measurements. Against 3 measured activation energies of hydrides' and HCl's sticking on Si(001) and Ge(001), with zero-point terms added and the lowest of our mechanisms for each, r²SCAN+rVV10 was off by 0.33 eV on average (98% of their mean size), and too low in each. On the same structures the error was 0.26 eV (77%) in HSE06-D3(BJ), 0.21 eV (62%) in rev-vdW-DF2, 0.19 eV (57%) in RPBE. An apparent activation energy of sticking is only a rough measure of the saddle's energy from the gas.", "In 94 random steps of this kind, a second search with two to four times the tries found a path more than 0.1 eV lower, or one with no barrier, in 6, where barriers averaged 1.0 eV. Six slower ones hadn't ended, and neither search can find a mechanism that wasn't among its routes.", "On our structures, mostly of non-metals, VASP's single points repeated 133 of r²SCAN+rVV10's barriers to 0.008 eV on average (1% of their mean size), and 159 reaction energies to 0.012 eV (1%). A finer k-mesh moved such values by under 0.01 eV on average (under 1%), and by 0.17 eV at most.", "Energies are electronic ones, extrapolated to no smearing, with no zero-point, thermal or entropy terms and no spin–orbit coupling. They hold for this slab and coverage, and the slab's size wasn't varied for this case."], "doubts": ["Some of these results are doubtful; see the notes after them."], "reacting_bonds": {"site_and_mechanism": "SiH₂Cl goes to the Ga adatom and Cl to the Ga rest atom", "bonds_to_break": ["Si121–Cl122"]}, "outcome": "One saddle was found on the path.", "values": [{"quantity": "barrier", "definition": "The energy of the saddle less that of the path's start.", "eV": {"r²SCAN+rVV10": 0.11, "HSE06-D3(BJ)": 0.05, "rev-vdW-DF2": 0.09, "RPBE": 0.17}, "agreement": "The slab's 3 methods with dispersion span 0.06 eV, or 55% of r²SCAN+rVV10's value.", "zero_point_term_to_add_eV": {"r²SCAN+rVV10": -0.03}}, {"quantity": "saddle's energy from the gas", "definition": "The energy of the saddle less that of the reactants apart. It's negative where the saddle lies below the gas's level.", "eV": {"r²SCAN+rVV10": -0.55, "HSE06-D3(BJ)": -0.79, "rev-vdW-DF2": -0.43, "RPBE": 0.51}, "agreement": "The slab's 3 methods with dispersion agree on the sign, and span 0.36 eV, or 65% of r²SCAN+rVV10's value. RPBE, without dispersion, has the opposite sign to r²SCAN+rVV10.", "zero_point_term_to_add_eV": {"r²SCAN+rVV10": -0.02}}, {"quantity": "reverse barrier", "definition": "The energy of the saddle less that of the path's end.", "eV": null, "withheld_because": ["The path's end isn't the equation's product, since Si121–Ga119 parted again as it relaxed."]}, {"quantity": "largest rise", "definition": "Each method's own largest rise from one state to a later one, between the reactants and the products, among the states that it calculated. In r²SCAN+rVV10 it's from the path's start to the saddle.", "eV": {"r²SCAN+rVV10": 0.11, "HSE06-D3(BJ)": 0.05, "rev-vdW-DF2": 0.09, "RPBE": 0.51}, "agreement": "The slab's 3 methods with dispersion span 0.06 eV, or 55% of r²SCAN+rVV10's value.", "zero_point_term_to_add_eV": {"r²SCAN+rVV10": -0.03}}, {"quantity": "adsorption energy", "definition": "The energy of the path's start less that of the reactants apart. It's negative where the gas binds, before it reacts. Only places near the reacting sites were searched.", "eV": {"r²SCAN+rVV10": -0.66, "HSE06-D3(BJ)": -0.84, "rev-vdW-DF2": -0.52, "RPBE": 0.34}, "agreement": "The slab's 3 methods with dispersion agree on the sign, and span 0.32 eV, or 48% of r²SCAN+rVV10's value. RPBE, without dispersion, has the opposite sign to r²SCAN+rVV10.", "zero_point_term_to_add_eV": {"r²SCAN+rVV10": 0.01}}, {"quantity": "reaction energy", "definition": "The energy of the path's end less that of the reactants apart. It's negative where the step releases energy. The product is the minimum in which this path ends, and may not be the lowest.", "eV": null, "withheld_because": ["The path's end isn't the equation's product, since Si121–Ga119 parted again as it relaxed."]}, {"quantity": "reaction energy to the lowest product found", "definition": "The same equation's energy, to the lowest product of a separate search over sites and conformers, which a learned potential proposed and DFT relaxed. No path to that product was calculated. This case's series take this value. Its route or site, before it relaxed: SiH₂Cl goes to the Ga adatom and Cl to the Ga rest atom. In it Ga3 is bonded to N15, N17, N13 and Cl122; Ga119 is bonded to H125, Ga4, Ga1 and Si121; Si121 is bonded to H124, H125, Cl123, Ga6 and Ga119; Cl122 is bonded to Ga3. It's also held by Ga8–Cl123.", "eV": {"r²SCAN+rVV10": -2.2, "HSE06-D3(BJ)": -2.47, "rev-vdW-DF2": -1.97, "RPBE": -0.77}, "agreement": "The slab's 3 methods with dispersion agree on the sign, and span 0.50 eV, or 23% of r²SCAN+rVV10's value. RPBE, without dispersion, has the same sign as r²SCAN+rVV10."}], "rate_constants": {"about": "log₁₀ of rates in s⁻¹ over one saddle at one site, by harmonic transition-state theory. Each takes its method's energies, and r²SCAN+rVV10's quantum vibrations of the atoms that the zero-point terms cover, with those under 50 cm⁻¹ raised to that. The spread is that of the methods with dispersion. It isn't the whole error, since tunnelling, other paths, anharmonic motion and the other atoms' entropy are left out. None is given where a barrier is too low for the theory, or from a molecule that the method binds by under 3kT. They haven't been checked against measurements, and aren't rates of growth or etching.", "tables": [{"of": "From the gas over the saddle. It's for a free site and an ideal gas at 1 Torr, and holds while adsorbed molecules mostly desorb again. None is given where they would mostly fill the site.", "rates": [{"celsius": 700, "log10_per_second": {"r²SCAN+rVV10": 3.8, "HSE06-D3(BJ)": null, "rev-vdW-DF2": 3.2, "RPBE": -1.7}}, {"celsius": 900, "log10_per_second": {"r²SCAN+rVV10": 3.4, "HSE06-D3(BJ)": 4.5, "rev-vdW-DF2": 2.9, "RPBE": -1.1}, "spread_in_decades": 1.6}, {"celsius": 1100, "log10_per_second": {"r²SCAN+rVV10": 3.2, "HSE06-D3(BJ)": 4.1, "rev-vdW-DF2": 2.8, "RPBE": -0.7}, "spread_in_decades": 1.3}]}, {"of": "From the path's start over the saddle. The molecule can desorb instead, so this doesn't rank gases by how readily they react.", "rates": [{"celsius": 700, "log10_per_second": {"r²SCAN+rVV10": 11.9, "HSE06-D3(BJ)": null, "rev-vdW-DF2": 12.0, "RPBE": null}}, {"celsius": 900, "log10_per_second": {"r²SCAN+rVV10": 12.0, "HSE06-D3(BJ)": null, "rev-vdW-DF2": 12.1, "RPBE": null}}, {"celsius": 1100, "log10_per_second": {"r²SCAN+rVV10": 12.0, "HSE06-D3(BJ)": null, "rev-vdW-DF2": 12.1, "RPBE": null}}]}]}, "states": {"about": "All of these are r²SCAN+rVV10's, unless a key names another method. An atom's number is its place in the cell, and a bonded neighbour is any atom within about 1.3 times the sum of the covalent radii, which at a saddle can be a mere contact. Energies count from the surface before the step, with any arriving gas far away. An imaginary wavenumber is from DFT's curvature along a direction that the optimiser's model gave, so its size is a lower limit. Stiff vibrations are the harmonic ones above 1300 cm⁻¹, of the atoms around the reacting bonds alone. A slab's gap and edges are those of the whole thin slab at its k-points, surface states and underside included, so they aren't the material's own. Those points omit Γ, so they can overstate even the slab's gap, and serve only to compare states. Where a molecule has no bound empty level, its LUMO is a state of its box. The dipole is the whole cell's, and is positive where its positive end is on top.", "in_order": [{"state": "the surface before the step", "is": "a minimum", "bonded_neighbours_Å": {"Ga3": "N17 1.89, N13 1.89, N15 1.89", "Ga119": "Ga4 2.45, Ga6 2.45, Ga1 2.45"}, "bader_charges_e": {"Ga3": 1.59, "Ga119": 0.02}, "gap_eV": {"r²SCAN+rVV10": 1.21, "HSE06-D3(BJ)": 1.7}, "band_edges_from_the_vacuum_eV": {"r²SCAN+rVV10": {"highest_filled": -4.92, "lowest_empty": -3.71}, "HSE06-D3(BJ)": {"highest_filled": -5.01, "lowest_empty": -3.32}}, "dipole_e_Å": 1.11}, {"state": "the arriving gas", "is": "a molecule of SiH₂Cl₂", "lengths_Å": {"Si121–Cl122": 2.04}, "stiff_vibrations_per_cm": [2268, 2280], "bonded_neighbours_Å": {"Si121": "H125 1.47, H124 1.47, Cl122 2.04, Cl123 2.04", "Cl122": "Si121 2.04"}, "bader_charges_e": {"Si121": 2.91, "Cl122": -0.78}, "homo_lumo_gap_eV": {"r²SCAN+rVV10": 7.38, "HSE06-D3(BJ)": 8.03}}, {"state": "the path's start", "is": "a minimum", "energy_eV": -0.66, "lengths_Å": {"Si121–Ga119": 3.65, "Cl122–Ga3": 2.59, "Si121–Cl122": 2.1}, "stiff_vibrations_per_cm": [2252, 2323], "bonded_neighbours_Å": {"Ga3": "N13 1.90, N17 1.90, N15 1.91, Cl122 2.59", "Ga119": "Ga4 2.44, Ga6 2.45, Ga1 2.46", "Si121": "H125 1.46, H124 1.47, Cl123 2.06, Cl122 2.10", "Cl122": "Si121 2.10, Ga3 2.59"}, "bader_charges_e": {"Ga3": 1.63, "Ga119": 0.03, "Si121": 2.84, "Cl122": -0.79, "sum over the atoms from the gas": -0.09}, "gap_eV": {"r²SCAN+rVV10": 1.2, "HSE06-D3(BJ)": 1.7}, "dipole_e_Å": 1.26}, {"state": "the saddle", "is": "a saddle", "energy_eV": -0.55, "lengths_Å": {"Si121–Ga119": 3.52, "Cl122–Ga3": 2.43, "Si121–Cl122": 2.19}, "angles_deg": {"Cl122–Si121–Ga119": 75, "Si121–Cl122–Ga3": 109}, "imaginary_wavenumber_per_cm": 100, "stiff_vibrations_per_cm": [2135, 2216], "bonded_neighbours_Å": {"Ga3": "N17 1.91, N13 1.91, N15 1.91, Cl122 2.43", "Ga119": "Ga1 2.44, Ga6 2.47, Ga4 2.50, Cl123 2.79", "Si121": "H124 1.48, H125 1.48, Cl123 2.17, Cl122 2.19", "Cl122": "Si121 2.19, Ga3 2.43"}, "bader_charges_e": {"Ga3": 1.65, "Ga119": 0.13, "Si121": 2.57, "Cl122": -0.75, "sum over the atoms from the gas": -0.31}, "gap_eV": {"r²SCAN+rVV10": 1.21, "HSE06-D3(BJ)": 1.71}, "dipole_e_Å": 1.09, "other_bonds_since_the_reactants": "Ga119–Cl123 formed"}, {"state": "the path's end", "is": "a minimum", "lengths_Å": {"Si121–Ga119": 3.15, "Cl122–Ga3": 2.21, "Si121–Cl122": 3.6}, "stiff_vibrations_per_cm": [2147, 2248], "bonded_neighbours_Å": {"Ga3": "N15 1.94, N13 1.95, N17 1.95, Cl122 2.21", "Ga119": "Cl123 2.41, Ga4 2.47, Ga6 2.47", "Si121": "H124 1.48, H125 1.49, Cl123 2.22, Ga1 2.46", "Cl122": "Ga3 2.21"}, "bader_charges_e": {"Ga3": 1.66, "Ga119": 0.35, "Si121": 1.76, "Cl122": -0.68, "sum over the atoms from the gas": -0.97}, "gap_eV": {"r²SCAN+rVV10": 1.24, "HSE06-D3(BJ)": 1.71}, "dipole_e_Å": 1.16, "other_bonds_since_the_reactants": "Ga1–Si121 and Ga119–Cl123 formed, and Ga1–Ga119 parted"}]}, "structures": {"about": "Positions in Å of the reacting groups and the atoms that hold them, with the vacuum along +z. The slab is periodic in its plane, so two bonded atoms may be printed a cell apart. The minima and saddles are r²SCAN+rVV10's.", "the path's start": "Ga1 3.70 0.04 16.53; Ga3 0.92 1.58 16.24; Ga4 6.40 1.59 16.53; Ga6 3.69 3.15 16.54; N13 1.85 -0.02 15.81; N15 -0.94 1.59 15.81; N17 1.84 3.19 15.81; Ga119 4.62 1.61 18.20; Si121 1.78 -0.01 19.82; Cl122 0.89 1.61 18.83; Cl123 3.20 0.86 21.04; H124 0.71 -0.55 20.67; H125 2.46 -0.97 18.94", "the saddle": "Ga1 3.69 0.05 16.51; Ga3 0.92 1.58 16.25; Ga4 6.36 1.57 16.55; Ga6 3.68 3.12 16.56; N13 1.85 -0.01 15.76; N15 -0.94 1.59 15.80; N17 1.85 3.19 15.81; Ga119 4.53 1.54 18.25; Si121 1.84 -0.50 19.26; Cl122 0.93 1.41 18.68; Cl123 3.30 0.47 20.53; H124 0.87 -0.98 20.27; H125 2.72 -1.55 18.70", "the path's end": "Ga1 3.66 -0.01 16.46; Ga3 0.91 1.58 16.45; Ga4 6.41 1.57 16.51; Ga6 3.64 3.18 16.47; N13 1.84 -0.01 15.80; N15 -0.93 1.59 15.83; N17 1.83 3.19 15.81; Ga119 4.97 2.34 18.36; Si121 4.00 -0.63 18.83; Cl122 1.15 1.57 18.64; Cl123 4.33 1.03 20.28; H124 2.94 -1.33 19.58; H125 5.31 -1.32 18.99"}, "notes_on_the_results": {"doubts": ["In the lowest product the surface's own Ga6–Ga119 parted too. The equation doesn't show that, and its energy includes it."]}, "run_times": ["relaxations with the learned potential PET-MAD and D3(BJ) (120 atoms): 30 s on 8 vCPUs (Intel Xeon).", "search for the step's paths with the learned potential PET-MAD and D3(BJ) (125 atoms): 6,552 s on 16 vCPUs (AMD EPYC).", "r²SCAN+rVV10 relaxation in our DFT code, with the learned potential PET-MAD choosing the steps, 7 runs (120 to 125 atoms): 118 to 430 s each on 16 vCPUs (AMD EPYC, Intel Xeon).", "r²SCAN+rVV10 single point in our DFT code, with a search for lower electronic states, 10 runs (120 to 125 atoms): 298 to 1,059 s each on 16 vCPUs (AMD EPYC, AMD EPYC 9755, Intel Xeon, Intel Xeon 6975P-C).", "r²SCAN+rVV10 relaxation of a molecule in our DFT code, with the learned potential PET-MAD choosing the steps (5 atoms): 145 s on 8 vCPUs (Intel Xeon).", "r²SCAN+rVV10 single point of a molecule in our DFT code, with a search for lower electronic states (5 atoms): 145 s on 8 vCPUs (Intel Xeon).", "r²SCAN+rVV10 search for saddles and their ends in our DFT code, with the learned potential PET-MAD choosing the steps (125 atoms): 1,910 s on 16 vCPUs (Intel Xeon).", "rev-vdW-DF2 single point of a molecule in our DFT code, with a search for lower electronic states (5 atoms): 22 s on 8 vCPUs (AMD EPYC).", "RPBE single point of a molecule in our DFT code, with a search for lower electronic states (5 atoms): 13 s on 8 vCPUs (AMD EPYC).", "HSE06-D3(BJ) single point of a molecule in our DFT code, with a search for lower electronic states (5 atoms): 30 s on 8 vCPUs (AMD EPYC).", "rev-vdW-DF2 single point in our DFT code, with a search for lower electronic states, 2 runs (120 to 125 atoms): 226 to 245 s each on 16 vCPUs (AMD EPYC, Intel Xeon).", "RPBE single point in our DFT code, with a search for lower electronic states, 2 runs (120 to 125 atoms): 199 to 245 s each on 16 vCPUs (AMD EPYC).", "HSE06-D3(BJ) single point in our DFT code, with a search for lower electronic states (120 atoms): 26 s on one H200.", "rev-vdW-DF2 single points on 3 structures in our DFT code, with a search for lower electronic states (125 atoms): 1,276 s on 16 vCPUs (Intel Xeon).", "RPBE single points on 3 structures in our DFT code, with a search for lower electronic states (125 atoms): 954 s on 16 vCPUs (AMD EPYC 9755).", "HSE06-D3(BJ) single points on 3 structures in our DFT code, with a search for lower electronic states (125 atoms): 154 s on one H100.", "r²SCAN+rVV10 force constants by finite differences in our DFT code, 4 runs (120 to 125 atoms): 1,415 to 2,742 s each on 16 vCPUs (AMD EPYC, Intel Xeon).", "r²SCAN+rVV10 force constants by finite differences in our DFT code (5 atoms): 119 s on 8 vCPUs (AMD EPYC 9755).", "search for the lowest product with the learned potential PET-MAD and D3(BJ) (125 atoms): 385 s on 16 vCPUs (AMD EPYC).", "HSE06-D3(BJ) single point in our DFT code, with a search for lower electronic states (125 atoms): 41 s on one H100."]}